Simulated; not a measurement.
{"formula": "CdInSbTe", "space_group": "R3m", "property": "large polarons", "method": {"name": "r²SCAN+rVV10, by Fröhlich's model and Feynman's solution of it, from the band masses, the Born charges and the vibrations at Γ, with the response to a field in r²SCAN", "program": "dft", "known_error": "In our tests on six simple semiconductors and halides, the electrons' coupling lay within 20% of the value that follows from measurements in five (listed by Devreese, arXiv:cond-mat/0004497) and was half of it in CuCl (whose measured phonon we took from memory), and holes, edges of d or f bands and compounds of Pb, Bi or Po weren't tested."}, "notes": ["Spin–orbit coupling is left out. Where the edge is made of the p, d or f levels of In or Sb or Te, it can change a mass severalfold, and the other values change with the mass.", "Masses are in electron masses, at the polar phonons' energy from each band edge, and α is the Fröhlich coupling. The model leaves out short-range forces, which can trap a carrier whatever its α.", "The remaining notes are on the crystal's structure and ground state.", "The ground state's two gaps alone don't show whether spin–orbit coupling has inverted the bands.", "Without spin–orbit coupling, a narrow gap in r²SCAN+rVV10 of a compound of Sb, Te, Hg or Tl can be too wide as well as too narrow.", "With spin–orbit coupling a gap in r²SCAN+rVV10 is usually too narrow, unless the bands are inverted, so it needn't be nearer the real one than the gap without."], "caution": "Some of these results are doubtful; see the notes after them.", "structure": {"cell": {"a": 4.605, "c": 22.666}, "sites": [["Cd", "3a", 0, 0, 0], ["In", "3a", 0, 0, 0.4961], ["Sb", "3a", 0, 0, 0.123], ["Te", "3a", 0, 0, 0.6217]], "relaxed_in": "r²SCAN+rVV10", "starting_structure": "a calculated one, made by putting other elements into a structure from the Materials Project or the Crystallography Open Database and relaxing it with the learned potential PET-OMat"}, "values": {"electron_frohlich_coupling": 0.093, "electron_polaron_binding_meV": 1.9, "electron_polaron_mass_m_e": 0.04, "hole_frohlich_coupling": 0.26, "hole_polaron_binding_meV": 5.5, "hole_polaron_mass_m_e": 0.35, "mean_longitudinal_polar_phonon_meV": 21}, "ground_state": {"method": "r²SCAN+rVV10", "program": "dft", "energy_above_hull_meV_per_atom": 17, "magnetic_order": "none"}, "notes_on_the_results": {"notes": ["ε∞ is 10.96 and ε₀ is 13.6, and 1/ε∞ − 1/ε₀, as a mean over directions, is 0.0180. The longitudinal polar modes that screen most lie between 17 and 24 meV.", "Electrons, at Γ: the conductivity mass is 0.040, and α uses ⟨√m⟩² = 0.040. Summed over the polar modes, α is 0.09, and with a mean phonon of 21 meV the length √(ħ/2mω) is 67.4 Å. The polaron is bound by 1.9 meV, and its mass is 0.040.", "Holes, at Γ: the conductivity mass is 0.33, and α uses ⟨√m⟩² = 0.31, over 2 bands. Summed over the polar modes, α is 0.26, and with a mean phonon of 21 meV the length √(ħ/2mω) is 24.3 Å. The polaron is bound by 5.5 meV, and its mass is 0.35. With the band's anisotropy, the coupling is taken to add to the polaron's mass as α = 0.30 would in a round band. By direction and band, the masses run from about 0.036 to 2.2 or more, so one mass stands for them only roughly.", "With so narrow a calculated gap, ε∞ and a light band's mass can be far off, and the polarons' values with them.", "Spin–orbit coupling may invert the bands, and these values, which leave it out, could then be far off."]}, "run_times": {"this_property": ["r²SCAN+rVV10 finite-difference Γ-point phonons with their ground state (4 atoms, 256 k-points): 78 s on 4 vCPUs (Intel Xeon 6975P-C).", "r²SCAN DFPT permittivity and Born charges with their ground state (4 atoms, 256 k-points, 256-point k-mesh for the density and further k-points of its own for the field's response): 3.6 min on 4 vCPUs (Intel Xeon Platinum 8259CL).", "r²SCAN+rVV10 single point with band energies (4 atoms, 196 k-points, bands at 56 k-points): 12 s on 4 vCPUs (AMD EPYC).", "Together these used 20 vCPU-minutes."]}}